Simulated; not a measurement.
{"formula": "AgMg2GaS4", "space_group": "I-42m", "property": "point defect", "of": {"defect": "Al on Mg's site"}, "method": {"name": "HSE06 supercell at one k-point, with the atoms held where r²SCAN left them after a search in PBEsol, and corrected for its size", "program": "VASP 6.6.1, with our DFT code for the band gap and the permittivities, and pydefect 0.10.1 for the correction", "known_error": "Twenty donors' levels were 0.13 eV from measured ones on average, but the eight deeper than 0.1 eV were 0.3 off and the worst 1.2."}, "notes": ["Charges from +1 to −1 were calculated, in a supercell of 48 atoms whose images lie 10.5 Å apart. There, at one mean-value k-point, away from Γ, VASP relaxed ten defect structures with PBEsol, and then, with r²SCAN, the best at each charge that the defect held. A relaxation stops, often at its first step in the second functional, once it is predicted to gain under 4 meV more in the first or 8 meV in the second, and that gain is counted. One that runs out of steps may have up to 50 meV left. The size correction (after Kumagai and Oba) uses a static permittivity of 7.3.", "Only the nearest neighbours are listed, so longer bonds may be left out.", "The remaining notes are on the crystal's structure and ground state.", "r²SCAN puts Cu's and Ag's filled d levels too high, so such a compound's gap is typically 0.6 to 1.1 eV too narrow, and can close."], "caution": "Some of these results are doubtful; see the notes after them.", "values": {"host_band_gap_eV": 3.27, "stable_charges": [1, 0], "further_charges_may_be_stable": true, "transition_levels": [{"charges": "+1/0", "above_valence_band_eV": 3.2, "below_conduction_band_eV": 0.06, "kind": "shallow donor"}]}, "structure": {"cell": {"a": 5.737, "c": 10.749}, "sites": [["Ag", "2a", 0, 0, 0], ["Mg", "4d", 0, 0.5, 0.25], ["Ga", "2b", 0, 0, 0.5], ["S", "8i", 0.2285, 0.2285, 0.3763]], "relaxed_in": "r²SCAN", "starting_structure": "a calculated one from the Alexandria database"}, "ground_state": {"method": "r²SCAN", "program": "our DFT code", "energy_above_hull_meV_per_atom": 12, "magnetic_order": "none"}, "notes_on_the_results": {"notes": ["VASP then ran HSE06 on two of the defect's structures and on the perfect cell, with the atoms held. Those are the states that were stable in r²SCAN or might become so, and the hybrid hasn't tested any other charge. The valence-band top is the perfect cell's highest level, moved by r²SCAN's step from its k-point to the true top, and the gap of 3.3 eV is HSE06's by our DFT code.", "As the Fermi level rises through the gap, the defect's charge goes from +1 to 0. (+1/0) is shallow: no deeper state of its electron was found, and a hydrogen-like model with a calculated band mass of 0.25 free-electron masses binds it by roughly 0.064 eV. No negative state was found to be stable in the gap (but no starting structure put a second electron into the first one's distortion).", "Counting from the valence-band top, the study from r²SCAN's energies, in the same gap, has (+1/0) at 2.98 eV. That study's energy at a charge of 0 isn't plain r²SCAN's, whose self-interaction tends to spread a carrier. The trapped electron's energy is taken from its orbital, as calculated in the same structure without that carrier. Not all of that study's levels are settled.", "At a charge of +1, it has 4 S at 2.29 Å, where Mg had 4 S at 2.45 Å.", "A shallow level's depth isn't the hybrid's own, since the model takes its mass and permittivity from the study in r²SCAN. HSE06 often makes so wide a gap too narrow, by a few tenths of an eV or, in the widest, by over 2 eV, so levels may lie further from one edge or both than is given, and one just inside the true gap may be missed."]}, "run_times": {"this_property": ["Our DFT code, r²SCAN single point (8 atoms, 75 k-points): 8 s on 4 vCPUs (Intel Xeon Platinum 8488C).", "Our DFT code, HSE06 single point with band energies (8 atoms, 75 k-points, bands at 1 k-point): 30 s on 16 vCPUs (AMD EPYC).", "Our DFT code, r²SCAN single point with band energies (8 atoms, 5×5×5 k-mesh, bands at 4 k-points): 5 s on 4 vCPUs (Intel Xeon 6975P-C).", "Our DFT code, r²SCAN DFPT Γ-point phonons, permittivity and Born charges with their ground state (8 atoms, 5×5×5 k-mesh, further k-points of its own for the field's response): 43 s on 4 vCPUs (AMD EPYC 9R45).", "pydefect, finite-size charge corrections, 14 runs: 2 to 4 s each on 4 vCPUs, summing to 38 s.", "Its runs, timed or not, include those on the perfect crystal, and the semilocal search for the defect's structures."]}}